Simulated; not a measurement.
{"formula": "CsBaPO4", "space_group": "P2_1/m", "property": "effective masses", "method": {"name": "r²SCAN without spin–orbit coupling or phonons, as the bare bands' conductivity masses, averaged over each edge's carriers at 300 K", "program": "The DFT code and BoltzTraP2 26.3.1", "known_error": "We have no test on bands as narrow as its holes', whose masses depend strongly on the functional, and whose real carriers often hop as small polarons, while in our tests the electrons' masses of 12 semiconductors were 8% off HSE06's."}, "notes": ["A carrier's mass is the harmonic mean over directions.", "The distance to the next band is the least at one k-point, among the states within 0.1 eV of the edge.", "Values are capped at 50 mₑ. A heavier mass is only rough, and the interpolation's noise can make it far too light.", "Coordinates of k are in the reciprocal axes of the conventional cell.", "The remaining notes are on the crystal's structure and ground state.", "The gap in r²SCAN is typically 20 to 30% too narrow, by our tests."], "caution": "The crystal's structure or ground state is in some doubt; see the notes after the results.", "structure": {"cell": {"a": 6.177, "b": 5.785, "c": 8.19, "beta": 103.03}, "sites": [["Cs", "2e", 0.2271, 0.25, 0.4548], ["Ba", "2e", 0.2621, 0.25, 0.9562], ["P", "2e", 0.7168, 0.25, 0.8152], ["O", "2e", 0.8431, 0.25, 0.0029], ["O", "2e", 0.8861, 0.25, 0.7028], ["O", "4f", 0.4349, 0.5339, 0.2152]], "relaxed_in": "r²SCAN", "starting_structure": "a calculated one from the Alexandria database"}, "values": {"electron_mass_mₑ": 0.5, "electron_masses_by_direction_mₑ": {"at 24° from the normal to the bc plane": 0.46, "along b": 0.5, "at 8° from [10−1]": 0.53}, "electron_density_of_states_mass_mₑ": 0.49, "effective_density_of_conduction_states_at_300_K_per_cm3": 8.6e+18, "conduction_bottom_at": "Γ", "distance_to_the_next_conduction_band_eV": 0.66, "hole_mass_mₑ": 11, "hole_masses_by_direction_mₑ": {"along b": 4.9, "at 4° from [101]": 20, "at 13° from [10−1]": "over 50"}, "hole_density_of_states_mass_mₑ": 19, "effective_density_of_valence_states_at_300_K_per_cm3": 2e+21, "valence_top_at": "near k = (0, 0.3, 0)", "distance_to_the_next_valence_band_eV": 0.0}, "ground_state": {"method": "r²SCAN", "program": "dft", "energy_above_hull_meV_per_atom": 27, "magnetic_order": "none"}, "notes_on_the_results": {"notes": ["Holes, whose edge lies at a point near k = (0, 0.3, 0): 4.87 mₑ along b, 20.3 at 4° from [101] and 61 at 13° from [10−1], with a harmonic mean of 11.1. Their density-of-states mass, with all bands and valleys, is 18.6 mₑ. At the edge's own wavevector, the next band lies 0.18 eV lower. Among the states within 0.1 eV of the edge, that vertical distance falls to zero.", "The remaining notes are on the crystal's structure and ground state.", "The crystal lies 27 meV per atom above another structure of this formula, one built by analogy with a form of KBaPO₄, in space group Pnma."]}, "run_times": {"this_property": ["r²SCAN single point with band energies, 5 runs (14 atoms, 36 k-points): from 6 s (bands at 63 k-points) to 21 s (bands at 320 k-points) on 16 vCPUs, summing to 59 s.", "r²SCAN single point with band energies (14 atoms, 36 k-points, bands at 1 k-point): 6 s on 4 vCPUs (AMD EPYC).", "BoltzTraP2, band interpolation and Boltzmann transport (14 atoms, 7 bands, 581 irreducible k-points): 9 s on 4 vCPUs (AMD EPYC).", "Together these used 17 vCPU-minutes."]}}